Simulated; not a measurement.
{"step": "Ru(chd)(CO)3* + O* → Ru(CO)3* + cyclo[CH(O)CH2CH2CHCHCH]*", "covered_by": "O*, 8 in the cell, or 5.0 a nm²", "abbreviations": {"chd": "1,3-cyclohexadiene, C6H8"}, "face": "Ru(0001)", "about": "Part of a network of reactions for the thermal atomic layer deposition of Ru on itself. The slab was cut from the crystal at rev-vdW-DF2's lattice (a = 2.711, c = 4.276 Å), and is 6.4 Å thick, with its lowest 50% of atoms held. In rev-vdW-DF2's tests of this slab with Cl, CO and an adatom, a finer k-mesh than the energies' moved an energy of adsorption by up to 0.01 eV (0.5%), a wider cell (where the site was the same) by 0.01 eV (0.6%), and more held layers by 0.07 eV (3.3%), where the percentages are of those energies' mean size.", "method": "Plane-wave PAW DFT in our DFT code. rev-vdW-DF2 made the structures and vibrations, from starts that learned potentials proposed, and r²SCAN+rVV10, optB88-vdW and RPBE are single points on those structures. optB88-vdW is close kin to rev-vdW-DF2, so their agreement shows little. RPBE has no dispersion, so it binds large fragments too weakly, to the slab and to each other. A star marks what is adsorbed. Energies are electronic, with no zero-point energy unless they say so. PET-MAD ran with D3 dispersion. The slab is Ru100, with its lowest 50 atoms held, in a cell of 1.59 nm² by 25 Å, with a dipole correction. Its k-mesh is 2×2 shifted for structures and 3×3 shifted for energies, which are extrapolated from a Gaussian smearing of 0.2 eV. Each energy had a search for lower electronic states. rev-vdW-DF2's also tested for a magnet, and the other methods have spin only where it found one. In a bond or a structure the slab's atoms are marked (s) and the layer's (l), and z is from the slab's highest atom under the layer alone. Atoms count as bonded within 1.22 times the sum of their covalent radii plus 0.1 Å, and hollows of different stacking aren't told apart. Wavenumbers are with the slab held still, so by the reduced mass the stretch of a bond to one of its atoms is too low, by up to about half where that atom is much the lighter. The layer is held still too, so the stretch of a heavy atom's bond to one of its light atoms can be several times too low. The layer's copies are spectators, and whatever the equation names is added to them. Every structure has that same count, which stay whole on the slab but are arranged anew, and its energy is taken against the layer alone, as its own search arranged it, which needn't be the lowest way. What is added can squeeze the spectators into the rest of a small cell, which can cost more than on a wide face at this coverage. Only a metal atom that is added, bare or in a complex, may bond to spectators, and not if one of its ligands is their like. Any other bond to one counts as another species, and so as another step. Whether such a layer would form, or last at a process's temperature, isn't tested here. Each reactant and product is at its lowest found, in a cell of its own with the whole layer. But Ru(chd)(CO)3* was sought by landing the free molecule, so a lower form may lie behind a barrier. A path may pass through such a form, and the values still count from the given one.", "the_layer_alone_in_rev-vdW-DF2": {"copies_by_their_bonds": {"O to 3 Ru": 8}}, "search": "The learned potential PET-MAD began 64 scans, and refined the lowest. DFT tried 2 of its lowest paths, and a lower one may exist. Moves between sites, of the spectators too, are taken to be faster than the step.", "known_errors": ["Against 15 barriers of small molecules on Ru, Rh, Ir and NiAl, derived from measurements (three are those of functionals that match molecular beams, one of them RPBE), the mean absolute error was 0.41 eV (46% of the mean size) in rev-vdW-DF2, 0.50 (55%) in r²SCAN+rVV10, 0.35 (39%) in optB88-vdW and 0.16 (18%) in RPBE. On average rev-vdW-DF2 put the 7 from the gas 0.56 eV (77%) too low, the 5 splittings on the surface 0.29 eV (31%) too low and the 3 recombinations 0.28 eV (22%) too high. In rev-vdW-DF2, 29 differences between them of over 0.2 eV (0.87 on average) were 58% off, and 86% had the right sign. So rev-vdW-DF2 missed our pass mark (0.2 eV and 25%, with differences under 50% off and 85% right in sign). RPBE met it. Trends between faces are barely tested. No measured case had a halogen, a precursor or a large ligand, or was on Mo or a silicide.", "In all 26 whole reactions that were checked against tabulated enthalpies (of metal halides, carbonyls and RuO₄), all four methods put the way from the gaseous precursor to the film too far uphill, by a mean 1.6 to 1.9 eV a molecule (47% to 57% of the mean size). Their spread doesn't show this error, and how it's shared among the steps is unknown.", "That check is of clean faces. Among spectators only two values were checked, water's binding among O on Ru and CO's barrier to burning among O on Rh (with 0.44 of a layer, against the measured 0.5), and the mean absolute error was 0.18 eV (20% of the mean size) in rev-vdW-DF2, 0.33 (37%) in r²SCAN+rVV10, 0.18 (21%) in optB88-vdW and 0.27 (30%) in RPBE. These are too few for a pass.", "A lower arrangement may exist. A fragment that is no step's reactant has seldom had such a start.", "Of 161 random states and tops on covered faces, a search twice as long from another seed found one lower by over 0.1 eV for 29 (18%), by 1.12 eV at most, and only a higher one for 25. It found one for 1 of the 2 that had none.", "In 14 random cases with no spin in the narrower cells, VASP's r²SCAN+rVV10 gave the saddles' heights over their two ends within 0.008 eV of this program's on average (1.0% of their mean size), and 0.04 eV at worst."], "outcome": "On the lowest proposed path DFT couldn't converge this step's saddle, so the barrier is only an estimate, which may be too high or too low. The top is no stationary point: DFT relaxed it with its reacting coordinates held where PET-MAD's path was highest, and with springs on any other bond within the adsorbate that was about to part. Its distances from the slab were held too, as a first relaxation slid away from that point or was otherwise unsound. ", "in_rev-vdW-DF2": {"apart": {"Ru(chd)(CO)3*": "Ru to 3 Ru; C to 3 Ru (×3); O to 1 Ru (×3)", "O*": "O to 3 Ru"}, "at_the_top": {"bonds_to_the_slab_Å": {"Ru1–Ru(s)": [2.57, 2.64, 2.94, 3.07], "C4–Ru(s)": [2.39], "C6–Ru(s)": [2.21, 2.44], "C16–Ru(s)": [2.11, 2.18, 2.51], "O17–Ru(s)": [2.27], "C20–Ru(s)": [2.06, 2.07, 2.1], "O22–Ru(s)": [2.06, 2.12, 2.28]}, "own_bonds_Å": {"C2–C4": 1.38, "C4–C6": 1.48, "C6–C8": 1.55, "C8–C11": 1.54, "C2–C14": 1.5, "C11–C14": 1.54, "Ru1–C16": 1.95, "C16–O17": 1.25, "Ru1–C18": 1.86, "C18–O19": 1.16, "Ru1–O21": 2.26, "C20–O21": 1.25, "C14–O22": 1.44}, "bader_charge_e": -1.48, "bader_charges_e": {"Ru1": 0.55, "C2": -0.05, "C4": -0.1, "C6": -0.23, "C8": 0.04, "C11": 0.03, "C14": 0.45, "C16": 0.44, "O17": -1.06, "C18": 0.89, "O19": -1.09, "C20": 0.44, "O21": -1.09, "O22": -0.99}, "work_function_eV": {"the_layer_alone": 5.69, "with_it": 5.11}, "wavenumbers_cm-1": "63i 27 54 62 78 114 118 165 189 199 204 210 226 235 240 245 294 324 338 357 405 408 437 459 464 477 498 500 520 580 604 727 755 805 844 866 879 918 950 970 1022 1033 1082 1153 1160 1176 1239 1241 1264 1299 1329 1351 1407 1415 1428 1433 1485 1945 2506 2902 2938 2942 2986 2992 3062 3106", "to_the_nearest_spectators_Å": ["H12–O(l) 2.59", "O17–O(l) 2.67", "C20–O(l) 2.75"]}}, "notes": ["Some of the clean face's values are from a cell of another width.", "The clean face's top is no saddle."], "run_times": ["a search for a fragment's layers with the learned potential PET-MAD (137 atoms): 3,325 s on 16 vCPUs (AMD EPYC).", "anneals by molecular dynamics, and relaxations with a learned potential, and not DFT (108 atoms): 91 s on one shared H100.", "relaxations with a learned potential, and not DFT (108 atoms): 1 s on one shared H100.", "rev-vdW-DF2 relaxation of a slab in our DFT code, 5 runs (108 atoms): 76 to 184 s each on 16 vCPUs (AMD EPYC).", "rev-vdW-DF2 single point on a slab in our DFT code, with a search for lower electronic states, 4 runs (108 to 130 atoms): 48 to 1,474 s each on 16 vCPUs (AMD EPYC).", "a search for a fragment's poses with the learned potential PET-MAD (121 atoms): 662 s on 16 vCPUs (AMD EPYC).", "a search for a step's saddles with the learned potential PET-MAD, 2 runs (122 to 130 atoms): 4,484 to 6,133 s each on 16 vCPUs (AMD EPYC).", "a search for a fragment's poses among spectators with the learned potential PET-MAD (129 atoms): 1,165 s on 16 vCPUs (AMD EPYC).", "rev-vdW-DF2 search for a saddle and its ends in our DFT code, with the learned potential PET-MAD choosing the steps (130 atoms): 7,840 s on 16 vCPUs (AMD EPYC).", "r²SCAN+rVV10 single point on a slab in our DFT code, with a search for lower electronic states, 2 runs (108 to 130 atoms): 403 to 576 s each on 16 vCPUs (AMD EPYC).", "optB88-vdW single point on a slab in our DFT code, with a search for lower electronic states, 2 runs (108 to 130 atoms): 111 to 208 s each on 16 vCPUs (AMD EPYC).", "RPBE single point on a slab in our DFT code, with a search for lower electronic states, 2 runs (108 to 130 atoms): 74 to 150 s each on 16 vCPUs (AMD EPYC).", "rev-vdW-DF2 relaxation of a held top in our DFT code, with the learned potential PET-MAD choosing the steps (130 atoms): 381 s on 16 vCPUs (AMD EPYC).", "rev-vdW-DF2 force constants of an adsorbate by finite differences in our DFT code, 4 runs (130 atoms): 1,391 to 2,060 s each on 16 vCPUs (AMD EPYC, Intel Xeon)."]}